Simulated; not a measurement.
{"formula": "Bi6HfO8(PO4)2", "space_group": "C2", "property": "point defect", "of": {"defect": "interstitial O"}, "method": {"name": "HSE06 supercell at one k-point, with the atoms held where r²SCAN left them after a search in PBEsol, and corrected for its size", "program": "VASP 6.6.1, with our DFT code for the band gap and the permittivities, and pydefect 0.10.1 for the correction"}, "notes": ["Charges from +2 to −2 were calculated, in a supercell of 75 atoms whose images lie 11.3 Å apart. There, at one mean-value k-point, away from Γ, VASP relaxed 18 defect structures with PBEsol, and then, with r²SCAN, the best at each charge that the defect held. A relaxation stops, often at its first step in the second functional, once it is predicted to gain under 4 meV more in the first or 8 meV in the second, and that gain is counted. One that runs out of steps may have up to 50 meV left. The size correction (after Kumagai and Oba) uses a static permittivity of 19 to 47 by axis.", "Each charge's spin was chosen at a k-point that splits degenerate levels, and in PBEsol unless another came close there, so a higher one may be the true one. Only its likeliest places were calculated, so a lower one may have been missed. Only the nearest neighbours are listed, so longer bonds may be left out.", "The remaining notes are on the crystal's structure and ground state.", "With spin–orbit coupling a gap in r²SCAN is usually too narrow, so it needn't be nearer the real one than the gap without."], "caution": "Some of these results are doubtful; see the notes after them.", "structure": {"cell": {"a": 15.581, "b": 5.458, "c": 11.429, "beta": 132.78}, "sites": [["Bi", "4c", 0.0089, 0, 0.3503], ["Bi", "4c", 0.1654, 0.4974, 0.6786], ["Bi", "4c", 0.1799, 0.5556, 0.0174], ["Hf", "2a", 0, 0.9827, 0], ["P", "4c", 0.1326, 0.4794, 0.2774], ["O", "2b", 0, 0.2493, 0.5], ["O", "2b", 0, 0.7638, 0.5], ["O", "4c", 0.0507, 0.6972, 0.166], ["O", "4c", 0.0683, 0.2427, 0.172], ["O", "4c", 0.1383, 0.4644, 0.4144], ["O", "4c", 0.1465, 0.7367, 0.8189], ["O", "4c", 0.1474, 0.2304, 0.8142], ["O", "4c", 0.1529, 0.9294, 0.058], ["O", "4c", 0.2486, 0.5017, 0.318]], "relaxed_in": "r²SCAN", "starting_structure": "a guess, made by putting other elements into another crystal's structure, and relaxing or resizing it with learned potentials"}, "values": {"host_band_gap_eV": 4.11, "stable_charges": [2, 0, -1, -2], "further_charges_may_be_stable": true, "transition_levels": [{"charges": "+2/0", "above_valence_band_eV": 1.1, "below_conduction_band_eV": 3.02}, {"charges": "0/-1", "above_valence_band_eV": 1.5, "below_conduction_band_eV": 2.62}, {"charges": "-1/-2", "above_valence_band_eV": 1.63, "below_conduction_band_eV": 2.49}]}, "ground_state": {"method": "r²SCAN", "program": "our DFT code", "energy_above_hull_meV_per_atom": 0, "magnetic_order": "none"}, "notes_on_the_results": {"notes": ["VASP then ran HSE06 on five of the defect's structures and on the perfect cell, with the atoms held. Those are the states that were stable in r²SCAN or might become so, and the hybrid hasn't tested any other charge. The valence-band top is the perfect cell's highest level, moved by r²SCAN's step from its k-point to the true top, and the gap of 4.1 eV is HSE06's by our DFT code. These values leave out spin–orbit coupling, which narrows the ground state's gap by 0.35 eV.", "As the Fermi level rises through the gap, the defect's charge goes from +2 to 0, then −1, then −2. (+2/0) lies 1.10 eV above the valence-band top and 3.02 eV below the conduction-band bottom. It takes more than one electron at once, but there the charge +1 lies 0.01 eV higher, so near that a negative U isn't shown. (0/−1) lies 1.50 eV above the valence-band top and 2.62 eV below the conduction-band bottom. (−1/−2) lies 1.63 eV above the valence-band top and 2.49 eV below the conduction-band bottom.", "Counting from the valence-band top, the study from r²SCAN's energies, in the same gap, has (+2/+1) at 1.10 eV; (+1/0) at 1.19 eV; (0/−1) at 1.20 eV; (−1/−2) at 1.62 eV.", "At a charge of −2, it has 1 Hf at 2.02 Å and 2 Bi at 2.29 to 2.41 Å, and 2 O atoms have moved 0.7 to 1.0 Å away from it. At a charge of −1, with one unpaired electron and 75% of the atoms' spin on one O, it has 1 Hf at 2.06 Å, 2 O at 2.29 to 2.33 Å and 1 Bi at 2.49 Å, and one O atom has moved 0.8 Å away from it. At a charge of 0, it has 1 O at 1.50 Å. At a charge of +2, it has 1 O at 1.46 Å.", "At a charge of +2, HSE06 leaves a force of 0.8 eV/Å, net of any in the perfect cell, on an atom, so that state might gain up to some tenths of an eV by relaxing.", "The charge −1 is stable by only 0.06 eV, which is within this method's error, so it may not be stable at all. In such a compound of Bi, HSE06's gap may be too wide as well as too narrow, and the levels' depths err with it.", "The remaining notes are on the crystal's structure and ground state.", "Without spin–orbit coupling, a wide gap in r²SCAN of an oxide of Bi is typically within about 10% of the measured edge of absorption."], "on_the_method": {"known_error": "This sort of defect wasn't checked systematically, but donors' levels deeper than 0.1 eV were 0.3 eV from measured ones on average, and anion vacancies' 0.5 eV."}}, "run_times": {"this_property": ["Our DFT code, r²SCAN single point (25 atoms, 24 k-points): 18 s on 4 vCPUs (AMD EPYC).", "Our DFT code, HSE06 single point with band energies (25 atoms, 24 k-points, bands at 1 k-point): 2.7 min on 16 vCPUs (AMD EPYC).", "Our DFT code, r²SCAN single point with band energies (25 atoms, 72 k-points, bands at 4 k-points): 15 s on 16 vCPUs (AMD EPYC).", "Our DFT code, r²SCAN DFPT Γ-point phonons, permittivity and Born charges with their ground state (25 atoms, 24 k-points, further k-points of its own for the field's response): 1.8 min on 16 vCPUs (AMD EPYC).", "Our DFT code, r²SCAN DFPT Γ-point phonons with their ground state (25 atoms, 120 k-points): 4.3 min on 16 vCPUs (AMD EPYC).", "pydefect, finite-size charge corrections, 21 runs: 2 to 3 s each on 4 vCPUs, summing to 49 s.", "Its runs, timed or not, include those on the perfect crystal, and the semilocal search for the defect's structures."]}}